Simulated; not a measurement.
{"material": "Pt(111) on SrO-ended SrTiO₃(001) (cubic perovskite structure)", "family": "metal films on oxides and halides", "design": {"metal": "Pt(111)", "substrate": "SrTiO3(001):SrO"}, "interface": "Pt(111) on SrO-ended SrTiO₃(001) (cubic perovskite structure)", "metal_structure": "fcc", "model": "A clean film on a clean face, at 0 K. It is strained to a common cell with at least six of its atoms to a layer, and never to a smaller one or a multiple of that, even where the two lattices match, so it usually meets the face at many different sites. The work of adhesion is the work to part them, or twice the metal's surface energy if that is less. The contact angle follows from it by the Young–Dupré equation.", "method": "r²SCAN+rVV10 with PAW at 450 eV, in the DFT code. The learned potential PET-MAD searched for the face's reconstruction and the film's placing, and DFT relaxed the lowest that it found, with the ceramic's lower half held and the film's outer layers rigid. There is no dipole correction. Each material's crystal and surface energy, and an insulator's band edges, were calculated once beforehand, and aren't among this design's timed runs.", "check_against_measurements": {"summary": "The work of adhesion was compared with published wetting, mostly read at second hand (Harding 1970, Ogino 1973, Li 1992, Gladkikh 2015, and others). Nearly all is of liquid drops, whose works were divided by 0.78, the median ratio of the liquids' measured tensions to the calculated surface energies. On 46 pairs, changes were 0.73 J/m² off, against 0.84 for predicting none, but changes of substrate alone were no better than predicting none, and Fe, Co and Ni on silica came out about 1 J/m² too low. So the least change is supported only for a change of metal. A single contact angle, fitted to all pairs, does better, at 0.60. Pairs that reacted in the laboratory were left out, though some are allowed here, such as Ti on MgO. The angle was not scored, and the height and the barrier are unchecked. Three pairs that were found later, on Y₂O₃ and BaTiO₃, were missed by 0.4 to 0.6 J/m², and leave those figures nearly as they are. Only 16 of the listed crystals were compared, so the rest are unchecked, as are films of Sb, Bi and compounds.", "properties": {"work of adhesion": {"bar": "missed, with an error in a change of 0.73 J/m² where at most 0.45 was allowed, and 73% of signs right where 80% were needed", "least_change_taken_as_resolved": "0.8 J/m²"}}, "failed": {"a work of adhesion's change between two substrates": "an error in a change of 0.68 J/m², against a bar of 0.45 and 0.60 for predicting no change"}}, "known_limit": "The work to part is the strained film's, while the metal's surface energy is the unstrained one. The contact angle, the cap on the work of adhesion and any interface energy therefore mix the two, and may be biased where the strain changes the film's area by over 5%, as it does in this cell. The size of that bias wasn't calculated.", "warnings": ["There is no Hubbard U, and no spin unless the metal is a magnet, so electrons that pass to the oxide's cations are poorly described."], "work_of_adhesion_J_per_m2": 1.04, "work_to_part_J_per_m2": 1.04, "work_to_part_before_sides_relax_J_per_m2": 1.34, "work_to_part_by_PET_MAD_J_per_m2": 0.78, "given_back_as_sides_relax_J_per_m2": {"film": 0.08, "ceramic": 0.22}, "contact_angle_degrees": 120, "metal_surface_energy_J_per_m2": 2.1, "ceramic_surface_energy_mean_of_both_faces_J_per_m2": 1.43, "first_layer_above_highest_ceramic_atom_angstrom": 2.42, "first_layer_to_nearest_ceramic_atom": {"Pt–Sr": {"least_angstrom": 3.04, "mean_angstrom": 3.34, "film_atoms": 12, "film_atoms_near_the_least": 7, "near_means_within_angstrom": 0.35}, "Pt–O": {"least_angstrom": 2.03, "mean_angstrom": 3.19, "film_atoms": 12, "film_atoms_near_the_least": 1, "near_means_within_angstrom": 0.35}, "Pt–Ti": {"least_angstrom": 4.47, "mean_angstrom": 4.97, "film_atoms": 12, "film_atoms_near_the_least": 3, "near_means_within_angstrom": 0.35}}, "in_the_top_angstrom_of_a_cell_of_the_bare_face": "1 O and 1 Sr", "area_angstrom2": 75.9, "film_principal_strains": [-0.0073, -0.0448], "angle_as_laid_between_film_shortest_in_plane_bond_and_face_shortest_repeat_degrees": 14.0, "k_mesh": [5, 2, 1], "electron_barrier_with_HSE06_edges_eV": 1.96, "ceramic_HSE06_gap_on_its_mesh_eV": 3.36, "barrier_range_over_the_middle_atoms_eV": 1.01, "barrier_definition": "The bulk's HSE06 conduction edge, lined up on the electrostatic potential at the slab's middle atoms, less the slab's r²SCAN+rVV10 Fermi level. The range is the span of those atoms' line-ups. That span is between single sites of a thin, relaxed slab, and isn't the mean's error. In 173 test designs the innermost atoms alone moved the mean by at most about 0.25 eV.", "bulk_HSE06_and_r2SCAN_edges_seconds_on_16_CPUs": 19, "structure_relaxed_by_PET_MAD": {"cell_angstrom": [[3.897, 3.897, 0.0], [-11.691, 7.794, 0.0], [0.0, 0.0, 30.72]], "elements": ["Sr", "Sr", "Sr", "Sr", "Sr", "O", "O", "O", "O", "O", "Ti", "Ti", "Ti", "Ti", "Ti", "O", "O", "O", "O", "O", "O", "O", "O", "O", "O", "Sr", "Sr", "Sr", "Sr", "Sr", "O", "O", "O", "O", "O", "Ti", "Ti", "Ti", "Ti", "Ti", "O", "O", "O", "O", "O", "O", "O", "O", "O", "O", "Sr", "Sr", "Sr", "Sr", "Sr", "O", "O", "O", "O", "O", "Ti", "Ti", "Ti", "Ti", "Ti", "O", "O", "O", "O", "O", "O", "O", "O", "O", "O", "Pt", "Pt", "Pt", "Pt", "Pt", "Pt", "Pt", "Pt", "Pt", "Pt", "Pt", "Pt", "Pt", "Pt", "Pt", "Pt", "Pt", "Pt", "Pt", "Pt", "Pt", "Pt", "Pt", "Pt", "Pt", "Pt", "Pt", "Pt", "Pt", "Pt", "Pt", "Pt", "Pt", "Pt", "Pt", "Pt", "Pt", "Pt", "Pt", "Pt", "Pt", "Pt", "Pt", "Pt", "Pt", "Pt", "Pt", "Pt"], "positions_angstrom": [[-7.815, 7.808, 15.186], [-3.906, 3.892, 15.179], [-3.913, 7.813, 15.184], [-11.69, 7.777, 15.189], [0.016, 3.876, 15.175], [-5.897, 5.896, 15.23], [-1.922, 1.888, 15.229], [-1.9, 5.855, 15.59], [-5.83, 9.723, 15.212], [1.949, 1.982, 15.218], [-5.87, 5.866, 13.41], [-1.937, 1.927, 13.407], [-1.951, 5.844, 13.252], [-5.856, 9.746, 13.38], [-9.742, 9.737, 13.381], [-7.787, 5.836, 13.253], [-0.027, 5.851, 13.362], [-3.861, 5.842, 13.398], [-7.792, 9.741, 13.285], [-0.005, 1.956, 13.268], [-5.836, 7.787, 13.253], [-1.952, 3.926, 13.388], [-5.836, 3.867, 13.386], [-9.742, 7.796, 13.298], [1.944, 3.902, 13.247], [-7.804, 7.802, 11.331], [-3.899, 3.896, 11.338], [-3.942, 7.838, 11.336], [0.007, -0.009, 11.33], [0.043, 3.85, 11.336], [-5.797, 5.8, 11.31], [-1.985, 1.993, 11.308], [-1.957, 5.844, 11.382], [-5.845, 9.745, 11.297], [1.946, 1.945, 11.298], [-5.846, 5.846, 9.406], [-1.949, 1.949, 9.406], [-1.949, 5.846, 9.406], [-5.846, 9.743, 9.406], [1.948, 1.949, 9.406], [-7.794, 5.846, 9.406], [0.0, 5.846, 9.406], [-3.897, 5.846, 9.406], [-7.794, 9.743, 9.406], [0.0, 1.949, 9.406], [-5.846, 7.794, 9.406], [-1.949, 3.897, 9.406], [-5.846, 3.897, 9.406], [-9.743, 7.794, 9.406], [1.948, 3.897, 9.406], [-7.781, 7.809, 7.338], [-3.884, 3.912, 7.338], [-3.884, 7.809, 7.338], [0.014, 0.015, 7.338], [0.014, 3.912, 7.338], [-5.857, 5.836, 7.431], [-1.96, 1.939, 7.431], [-1.96, 5.836, 7.431], [-5.857, 9.734, 7.431], [1.937, 1.939, 7.431], [-5.798, 5.894, 5.595], [-1.901, 1.997, 5.595], [-1.901, 5.894, 5.595], [-5.798, 9.791, 5.595], [1.996, 1.997, 5.595], [-7.84, 5.808, 5.501], [-0.046, 5.808, 5.501], [-3.943, 5.808, 5.501], [-7.84, 9.705, 5.501], [-0.046, 1.911, 5.501], [-5.888, 7.754, 5.5], [-1.991, 3.857, 5.5], [-1.991, 7.754, 5.5], [-9.785, 7.754, 5.5], [1.906, 3.857, 5.5], [-5.066, 9.057, 18.168], [-12.215, 18.134, 18.173], [-7.663, 9.704, 18.187], [-3.112, 10.992, 18.204], [-14.154, 16.193, 18.176], [-10.909, 12.965, 18.154], [-6.366, 14.238, 18.152], [-5.716, 11.652, 18.182], [-13.526, 13.582, 17.629], [-8.971, 14.903, 18.176], [-8.32, 12.317, 18.206], [-11.566, 15.551, 18.23], [-4.537, 10.876, 20.598], [-15.577, 16.069, 20.57], [-7.137, 11.528, 20.6], [-6.484, 8.925, 20.596], [-13.615, 18.013, 20.6], [-10.388, 14.778, 20.607], [-9.751, 12.183, 20.598], [-5.188, 13.48, 20.585], [-12.987, 15.416, 20.588], [-12.355, 12.838, 20.475], [-7.783, 14.137, 20.574], [-11.011, 17.371, 20.514], [-3.994, 12.768, 22.953], [-3.344, 10.17, 22.953], [-6.592, 13.418, 22.953], [-5.942, 10.82, 22.953], [-5.293, 8.222, 22.953], [-9.839, 16.665, 22.953], [-9.19, 14.067, 22.953], [-8.54, 11.469, 22.953], [-12.438, 17.315, 22.953], [-11.788, 14.717, 22.953], [-11.138, 12.119, 22.953], [-14.386, 15.366, 22.953], [-4.86, 9.737, 25.22], [-12.004, 18.83, 25.22], [-7.458, 10.387, 25.22], [-2.911, 11.686, 25.22], [-13.953, 16.882, 25.22], [-10.705, 13.634, 25.22], [-6.159, 14.933, 25.22], [-5.509, 12.335, 25.22], [-13.304, 14.284, 25.22], [-8.757, 15.583, 25.22], [-8.107, 12.985, 25.22], [-11.355, 16.232, 25.22]]}, "structure_relaxed_by_DFT": {"cell_angstrom": [[3.897, 3.897, 0.0], [-11.691, 7.794, 0.0], [0.0, 0.0, 30.72]], "elements": ["Sr", "Sr", "Sr", "Sr", "Sr", "O", "O", "O", "O", "O", "Ti", "Ti", "Ti", "Ti", "Ti", "O", "O", "O", "O", "O", "O", "O", "O", "O", "O", "Sr", "Sr", "Sr", "Sr", "Sr", "O", "O", "O", "O", "O", "Ti", "Ti", "Ti", "Ti", "Ti", "O", "O", "O", "O", "O", "O", "O", "O", "O", "O", "Sr", "Sr", "Sr", "Sr", "Sr", "O", "O", "O", "O", "O", "Ti", "Ti", "Ti", "Ti", "Ti", "O", "O", "O", "O", "O", "O", "O", "O", "O", "O", "Pt", "Pt", "Pt", "Pt", "Pt", "Pt", "Pt", "Pt", "Pt", "Pt", "Pt", "Pt", "Pt", "Pt", "Pt", "Pt", "Pt", "Pt", "Pt", "Pt", "Pt", "Pt", "Pt", "Pt", "Pt", "Pt", "Pt", "Pt", "Pt", "Pt", "Pt", "Pt", "Pt", "Pt", "Pt", "Pt", "Pt", "Pt", "Pt", "Pt", "Pt", "Pt", "Pt", "Pt", "Pt", "Pt", "Pt", "Pt"], "positions_angstrom": [[-7.796, 7.798, 15.136], [-3.907, 3.899, 15.116], [-3.892, 7.81, 15.126], [-11.688, 7.788, 15.132], [0.019, 3.896, 15.116], [-5.898, 5.855, 15.204], [-1.946, 1.887, 15.209], [-1.902, 5.943, 15.639], [-5.79, 9.71, 15.211], [1.917, 2.011, 15.21], [-5.861, 5.865, 13.366], [-1.932, 1.933, 13.368], [-1.946, 5.85, 13.199], [-5.842, 9.746, 13.353], [-9.737, 9.744, 13.352], [-7.787, 5.847, 13.226], [-0.034, 5.856, 13.344], [-3.859, 5.846, 13.377], [-7.791, 9.74, 13.297], [-0.009, 1.962, 13.252], [-5.834, 7.788, 13.247], [-1.951, 3.937, 13.389], [-5.839, 3.867, 13.338], [-9.747, 7.799, 13.3], [1.946, 3.906, 13.224], [-7.802, 7.805, 11.308], [-3.898, 3.898, 11.301], [-3.942, 7.841, 11.307], [0.011, -0.009, 11.309], [0.046, 3.852, 11.306], [-5.794, 5.806, 11.317], [-1.991, 2.005, 11.32], [-1.956, 5.834, 11.365], [-5.854, 9.748, 11.312], [1.951, 1.94, 11.312], [-5.846, 5.846, 9.406], [-1.949, 1.949, 9.406], [-1.949, 5.846, 9.406], [-5.846, 9.743, 9.406], [1.948, 1.949, 9.406], [-7.794, 5.846, 9.406], [0.0, 5.846, 9.406], [-3.897, 5.846, 9.406], [-7.794, 9.743, 9.406], [0.0, 1.949, 9.406], [-5.846, 7.794, 9.406], [-1.949, 3.897, 9.406], [-5.846, 3.897, 9.406], [-9.743, 7.794, 9.406], [1.948, 3.897, 9.406], [-7.781, 7.809, 7.338], [-3.884, 3.912, 7.338], [-3.884, 7.809, 7.338], [0.014, 0.015, 7.338], [0.014, 3.912, 7.338], [-5.857, 5.836, 7.431], [-1.96, 1.939, 7.431], [-1.96, 5.836, 7.431], [-5.857, 9.734, 7.431], [1.937, 1.939, 7.431], [-5.798, 5.894, 5.595], [-1.901, 1.997, 5.595], [-1.901, 5.894, 5.595], [-5.798, 9.791, 5.595], [1.996, 1.997, 5.595], [-7.84, 5.808, 5.501], [-0.046, 5.808, 5.501], [-3.943, 5.808, 5.501], [-7.84, 9.705, 5.501], [-0.046, 1.911, 5.501], [-5.888, 7.754, 5.5], [-1.991, 3.857, 5.5], [-1.991, 7.754, 5.5], [-9.785, 7.754, 5.5], [1.906, 3.857, 5.5], [-5.034, 9.234, 18.039], [-12.181, 18.313, 18.108], [-7.624, 9.882, 18.104], [-3.071, 11.179, 18.137], [-14.113, 16.38, 18.069], [-10.858, 13.131, 18.028], [-6.323, 14.41, 18.056], [-5.678, 11.828, 18.105], [-13.486, 13.734, 17.662], [-8.936, 15.052, 18.083], [-8.276, 12.486, 18.134], [-11.526, 15.722, 18.148], [-4.53, 10.929, 20.466], [-15.573, 16.123, 20.422], [-7.133, 11.58, 20.476], [-6.472, 8.98, 20.462], [-13.612, 18.065, 20.487], [-10.381, 14.821, 20.482], [-9.752, 12.233, 20.46], [-5.183, 13.535, 20.462], [-12.985, 15.465, 20.441], [-12.354, 12.892, 20.299], [-7.778, 14.19, 20.455], [-11.004, 17.422, 20.405], [-4.036, 12.651, 22.789], [-3.387, 10.053, 22.789], [-6.635, 13.3, 22.789], [-5.985, 10.702, 22.789], [-5.336, 8.104, 22.789], [-9.882, 16.548, 22.789], [-9.233, 13.95, 22.789], [-8.583, 11.352, 22.789], [-12.48, 17.198, 22.789], [-11.831, 14.6, 22.789], [-11.181, 12.002, 22.789], [-14.429, 15.249, 22.789], [-4.902, 9.62, 25.056], [-12.047, 18.713, 25.056], [-7.501, 10.269, 25.056], [-2.954, 11.568, 25.056], [-13.996, 16.764, 25.056], [-10.748, 13.517, 25.056], [-6.202, 14.816, 25.056], [-5.552, 12.218, 25.056], [-13.346, 14.166, 25.056], [-8.8, 15.466, 25.056], [-8.15, 12.868, 25.056], [-11.398, 16.115, 25.056]]}, "notes_on_the_results": {"warnings": ["The ceramic's top, from which the height is taken, is at its highest O, and 0.40 Å above the bare face's. Of the atoms in its outer 1 Å, 1 of 5 O has risen by 0.40 Å. The rest have kept their heights within 0.1 Å."]}, "run_times": ["search of a film's placings with PET-MAD (123 atoms): 115 s on 16 vCPUs (AMD EPYC).", "r²SCAN+rVV10 relaxation of a slab, 5 runs (48 to 123 atoms): 84 to 1,048 s each on 16 vCPUs (AMD EPYC, Intel Xeon).", "r²SCAN+rVV10 levels of a slab (123 atoms): 117 s on 16 vCPUs (AMD EPYC)."]}